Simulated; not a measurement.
{"formula": "SrCu2(SeO3)2Cl2", "space_group": "P2_1", "property": "Bader charges", "method": {"name": "r²SCAN+U (U = 3 eV on Cu), with Bader's analysis of the density", "program": "our DFT code", "known_error": "In our tests on over 100 crystals, our DFT code's and VASP's mean charges of an element differed by 0.01 e in the median, and by about 0.3 e at most, in perchlorates, where our DFT code's match a calculation with all the electrons."}, "notes": ["Sites are numbered by element in the order of the structure's list, and are given only where an element's atoms differ by 0.05 e or more.", "A Bader charge is not an oxidation state: in a salt it's usually smaller, and in an alloy it also counts how the atoms share the space.", "Our own script averages the atoms' charges, and gives any maximum of the density on a bond between two like atoms of a non-metal or metalloid to those atoms.", "The remaining notes are on the crystal's structure and ground state.", "In our tests on ten oxides and oxychlorides of divalent Cu, the gap in r²SCAN with a U missed measured ones by 0.4 eV on average, and was from 1.0 too narrow to 0.4 too wide.", "r²SCAN+U can choose the wrong magnetic order, or give one to a crystal that really has none."], "values": {"mean_charges_e": {"Sr": 1.69, "Cu": 1.22, "Se": 2.09, "Cl": -0.72, "O": -1.15}, "charges_of_unlike_sites_e": {"Cl1": -0.77, "Cl2": -0.66}, "mean_basin_volumes_Å3": {"Sr": 17.4, "Cu": 10.6, "Se": 15.0, "Cl": 28.4, "O": 13.8}}, "structure": {"cell": {"a": 7.183, "b": 7.228, "c": 8.071, "beta": 96.02}, "sites": [["Sr", "2a", 0.1261, 0, 0.0699], ["Cu", "2a", 0.3019, 0.9877, 0.5901], ["Cu", "2a", 0.3636, 0.5038, 0.0993], ["Se", "2a", 0.1278, 0.653, 0.3826], ["Se", "2a", 0.3549, 0.3593, 0.7874], ["Cl", "2a", 0.122, 0.7522, 0.7826], ["Cl", "2a", 0.4435, 0.288, 0.3724], ["O", "2a", 0.106, 0.1757, 0.614], ["O", "2a", 0.1425, 0.6244, 0.1708], ["O", "2a", 0.1887, 0.8833, 0.3842], ["O", "2a", 0.2083, 0.3357, 0.9454], ["O", "2a", 0.4385, 0.1365, 0.7669], ["O", "2a", 0.4687, 0.9414, 0.0725]], "relaxed_in": "r²SCAN+U (U = 3 eV on Cu)", "starting_structure": "a calculated one from the Materials Project"}, "ground_state": {"method": "r²SCAN+U", "program": "our DFT code", "energy_above_hull_meV_per_atom": 0, "magnetic_order": "ferrimagnetic"}, "notes_on_the_results": {"notes": ["The remaining notes are on the crystal's structure and ground state.", "Its opposed Cu moments are equal, as in an antiferromagnet, and it counts as ferrimagnetic only because no symmetry relates their sites."]}, "run_times": {"this_property": ["Our DFT code, r²SCAN+U single point with Bader charges (26 atoms, 120 k-points, spin-polarised): 2.4 min on 16 vCPUs (AMD EPYC)."]}}